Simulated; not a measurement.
{"step": "SiCl* + H* → HCl* + Si*", "face": "tetragonal WSi₂(112)", "about": "Part of a network of reactions for the thermal atomic layer deposition of WSi2 on itself. The slab was cut from the crystal at rev-vdW-DF2's lattice (a = 3.226, c = 7.858 Å), and is 8.4 Å thick, with its lowest 57% of atoms held and Si outermost. In rev-vdW-DF2 it had the lowest surface energy of 19 endings of 9 low-index faces that aren't polar, each in its smallest cell, at chemical potentials midway between those of the film's equilibria with its two neighbouring solids. In rev-vdW-DF2's tests of this slab with Cl, CO and an adatom, a finer k-mesh than the energies' moved an energy of adsorption by up to 0.005 eV (0.3%), a wider cell (where the site was the same) by 0.04 eV (2.4%), and more held layers by 0.09 eV (5.5%), where the percentages are of those energies' mean size. Its outer atoms shift off their symmetric places, in patterns that lie within 0.02 eV a cell of one another. The film is taken to be this form of the crystal, though it may grow in another, or be amorphous.", "method": "Plane-wave PAW DFT in our DFT code. rev-vdW-DF2 made the structures and vibrations, from starts that learned potentials proposed, and r²SCAN+rVV10, optB88-vdW and RPBE are single points on those structures. optB88-vdW is close kin to rev-vdW-DF2, so their agreement shows little, and RPBE has no dispersion, so it binds large fragments too weakly. A star marks what is adsorbed. Each fragment is alone in its cell on a clean face, where a film that grows is crowded and rough. Energies are electronic, with no zero-point energy unless they say so. The slab is W24Si60, with its lowest 48 atoms held, in a cell of 1.24 nm² by 25 Å, with a dipole correction. Its k-mesh is 2×2 shifted for structures and 3×3 for energies, which are extrapolated from a Gaussian smearing of 0.2 eV. Each energy had a search for lower electronic states. rev-vdW-DF2's also tested for a magnet, and the other methods have spin only where it found one. Wavenumbers are with the slab held still, so by the reduced mass the stretch of a bond to one of its atoms is too low, by up to about half where that atom is much the lighter. Reactants and products are each at their lowest found, and apart, from runs that aren't among those timed here. Atoms count as bonded within 1.22 times the sum of their covalent radii plus 0.1 Å, and hollows of different stacking aren't told apart.", "search": "The learned potential PET-MAD began 18 scans and 40 guesses with the bonds half made, and refined the lowest, which it also tried at 24 other places. Another learned potential climbed from 32 copies of the lowest tops. DFT tried 3 of the lowest paths, and a lower one may exist. Moves between sites and conformers are taken to be faster than the step. One calculator jumped between all these structures, which is the likely cause of any warning on its trajectory's energy.", "known_errors": ["Against 15 barriers of small molecules on Ru, Rh, Ir and NiAl, derived from measurements (three are those of functionals that match molecular beams, one of them RPBE), the mean absolute error was 0.41 eV (46% of the mean size) in rev-vdW-DF2, 0.50 (55%) in r²SCAN+rVV10, 0.35 (39%) in optB88-vdW and 0.16 (18%) in RPBE. On average rev-vdW-DF2 put the 7 from the gas 0.56 eV (77%) too low, the 5 splittings on the surface 0.29 eV (31%) too low and the 3 recombinations 0.28 eV (22%) too high. In rev-vdW-DF2, 29 differences between them of over 0.2 eV (0.87 on average) were 58% off, and 86% had the right sign. So rev-vdW-DF2 missed our pass mark (0.2 eV and 25%, with differences under 50% off and 85% right in sign). RPBE met it. Trends between faces are barely tested. No measured case had a halogen, a precursor or a large ligand, or was on Mo or a silicide.", "A random 162 steps were searched again on PET-MAD alone, about three times as hard and from another seed. In rev-vdW-DF2 its top was over 0.1 eV lower (about 14% of a typical barrier) in 24, and that much higher in 11. Only 10 of the lower ones were converged saddles that lead to the products, and those were at most 0.5 eV lower.", "As a test of the program alone, VASP made r²SCAN+rVV10 single points on the same structures for 1099 steps of smaller fragments without spin. Its barriers differed from our DFT code's by a mean 0.004 eV (0.6% of their mean size), and by at most 0.03."], "outcome": "The top is a saddle that was converged on DFT's forces, with a negative curvature along its mode. DFT relaxations from its two sides gave the structures before and after it. Those could stop at 0.05 eV/Å, so either may be a shelf and no true minimum.", "top_above_the_reactants_eV": {"rev-vdW-DF2": 1.53, "r²SCAN+rVV10": 1.88, "optB88-vdW": 1.62, "RPBE": 1.54, "range": "0.35 eV, 21% of their mean size (0.35 eV without RPBE)"}, "reaction_energy_eV": {"rev-vdW-DF2": 1.27, "r²SCAN+rVV10": 1.5, "optB88-vdW": 1.37, "RPBE": 1.23, "range": "0.27 eV, 20% of their mean size (0.23 eV without RPBE)", "signs": "agree"}, "rates": {"about": "By transition-state theory, at kT/h over the highest in free energy of the top and the two sides, with no tunnelling, diffusion or count of equivalent paths. Where two fragments meet, a constant is per site, and is to be multiplied by both coverages. The adsorbate's atoms vibrate harmonically on a rigid slab, with imaginary modes and those under 50 cm⁻¹ raised to that, which understates the entropy of what is loosely bound.", "°C": [200, 300, 400], "forward": {"rev-vdW-DF2_zero_point_change_to_the_top_eV": -0.13, "rev-vdW-DF2_prefactor_over_the_top_at_300_°C_per_s": "1.8e+13", "log10_rate_constant_per_s": {"rev-vdW-DF2": [-1.7, 1.0, 2.9], "r²SCAN+rVV10": [-5.5, -2.1, 0.2], "optB88-vdW": [-2.7, 0.2, 2.2], "RPBE": [-1.9, 0.9, 2.8], "range": [3.8, 3.1, 2.7], "range_without_RPBE": [3.8, 3.1, 2.7]}}, "backward": {"rev-vdW-DF2_zero_point_change_to_the_top_eV": -0.09, "rev-vdW-DF2_prefactor_over_the_top_at_300_°C_per_s": "6.8e+11", "log10_rate_constant_per_s": {"rev-vdW-DF2": [10.0, 10.3, 10.5], "r²SCAN+rVV10": [8.7, 9.3, 9.7], "optB88-vdW": [10.1, 10.4, 10.6], "RPBE": [9.5, 9.9, 10.2], "range": [1.4, 1.1, 0.9], "range_without_RPBE": [1.4, 1.1, 0.9]}}}, "in_rev-vdW-DF2": {"apart": {"SiCl*": "Si to 2 Si and 1 W", "H*": "H to 1 Si", "HCl*": "no bond to the slab", "Si*": "Si to 4 Si and 1 W"}, "along_the_path": {"before": {"eV_against_the_top_on_the_structures_mesh": -1.05, "parting_Si1–Cl2_Å": 2.13, "forming_Cl2–H3_Å": 2.73, "bonded": "Si to 2 Si and 1 W; H to 1 Si"}, "top": {"eV_against_the_top_on_the_structures_mesh": 0.0, "parting_Si1–Cl2_Å": 2.89, "forming_Cl2–H3_Å": 1.54, "bonded": "Si to 4 Si and 1 W; H to 1 Si"}, "after": {"eV_against_the_top_on_the_structures_mesh": -0.16, "parting_Si1–Cl2_Å": 3.93, "forming_Cl2–H3_Å": 1.32, "bonded": "Si to 4 Si and 1 W"}}, "at_the_top": {"bonds_to_the_slab_Å": {"Si1–Si(s)": [2.44, 2.54, 2.71, 2.81], "Si1–W(s)": [2.93], "H3–Si(s)": [1.8]}, "own_bonds_Å": {"Cl2–H3": 1.54}, "bader_charge_e": -0.14, "bader_charges_e": {"Si1": 0.22, "Cl2": -0.45, "H3": 0.09}, "work_function_eV": {"clean": 4.63, "with_it": 5.2}, "d_band_centre_of_the_bonded_atoms_when_clean_eV": -0.31, "largest_move_of_a_slab_atom_Å": 0.49, "wavenumbers_cm-1": "533i 36 92 157 208 217 312 616 783", "structure_Å": "Si1 0.00 0.00 0.90; Cl2 0.22 2.09 2.88; H3 0.86 3.00 1.81; Si(s) 0.34 -0.53 -1.73; W(s) -0.45 1.93 -1.26; Si(s) -1.25 -2.09 -0.49; Si(s) 1.89 1.09 -0.40; Si(s) -2.22 0.56 0.05; Si(s) 1.31 3.54 0.15"}}, "run_times": ["a search for a fragment's poses with the learned potential PET-MAD (86 atoms): 161 s on 16 vCPUs (AMD EPYC).", "a search for a step's saddles with the learned potential PET-MAD (87 atoms): 1,533 s on 16 vCPUs (AMD EPYC).", "rev-vdW-DF2 search for a saddle and its ends in our DFT code, with the learned potential PET-MAD choosing the steps, 2 runs (87 atoms): 445 to 1,133 s each on 16 vCPUs (AMD EPYC).", "rev-vdW-DF2 relaxation of a slab in our DFT code (84 atoms): 26 s on 16 vCPUs (AMD EPYC).", "rev-vdW-DF2 single point on a slab in our DFT code, with a search for lower electronic states, 3 runs (84 to 87 atoms): 16 to 284 s each on 16 vCPUs (AMD EPYC).", "r²SCAN+rVV10 single point on a slab in our DFT code, with a search for lower electronic states, 2 runs (84 to 87 atoms): 82 to 149 s each on 16 vCPUs (AMD EPYC).", "optB88-vdW single point on a slab in our DFT code, with a search for lower electronic states, 2 runs (84 to 87 atoms): 29 to 38 s each on 16 vCPUs (AMD EPYC).", "RPBE single point on a slab in our DFT code, with a search for lower electronic states, 2 runs (84 to 87 atoms): 19 to 31 s each on 16 vCPUs (AMD EPYC).", "searches for saddles and their ends with a learned potential, and not DFT (87 atoms): 19 s on one shared H100.", "rev-vdW-DF2 force constants of an adsorbate by finite differences in our DFT code (87 atoms): 219 s on 16 vCPUs (AMD EPYC)."]}